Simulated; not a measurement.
{"series": "Ions by the loss of H from MHCl3, in the gas", "what_changes": "the central atom, M", "about": "These values are gathered from the members' own records, and the series may have further members that aren't given here. A pair of members is compared in the methods that have both. The methods disagree on it if two put it in opposite orders, each by more than any stated margin, and it's otherwise too close to tell if one is within that margin. Signs are counted likewise. A percentage is null where the mean size is within the margin. Agreement between methods doesn't show that they're right.", "quantities": [{"quantity": "the threshold at 0 K of dissociative attachment, with the electron on what is lost, in eV", "methods_and_checks": ["A threshold is the least energy that an electron has to bring for the parts at rest, with no barrier or resonance calculated, and a negative one means that the step gives out energy. Single points in PySCF, in a triple-zeta basis with diffuse functions (quadruple zeta for CCSD(T)), on ωB97X-D3(BJ) structures, with a shared spin–orbit shift and, unless the value is vertical, zero-point energy. A member may never have been made. Each ion has the lowest form that any start reached. Other isomers weren't searched for, and may lie lower. Thresholds of attachment aren't checked against measurements."], "members": [{"member": "e⁻ + TiHCl3 → TiCl3 + H⁻", "ωB97M-V": 1.25, "PBE0-D3(BJ)": 1.41, "r²SCAN-D4": 1.59, "B2GP-PLYP-D3(BJ)": 1.65, "CCSD(T)": 1.54}, {"member": "e⁻ + ZrHCl3 → ZrCl3 + H⁻", "ωB97M-V": 2.15, "PBE0-D3(BJ)": 2.21, "r²SCAN-D4": 2.17, "B2GP-PLYP-D3(BJ)": 2.35, "CCSD(T)": 2.21}, {"member": "e⁻ + HfHCl3 → HfCl3 + H⁻", "ωB97M-V": 2.52, "PBE0-D3(BJ)": 2.54, "r²SCAN-D4": 2.48, "B2GP-PLYP-D3(BJ)": 2.68, "CCSD(T)": 2.53}, {"member": "e⁻ + TaHCl3 → TaCl3 + H⁻", "note": "The methods disagree on the spin of TaCl3: the triplet is lower in PBE0-D3(BJ), by up to 0.03 eV. The relaxed TaCl3 is taken as the singlet in every method. In ωB97M-V, TaCl3 is a mixture of spins (⟨S²⟩ is 0.43, against 0.00 for a pure singlet), and no energy is corrected for that.", "ωB97M-V": 2.02, "PBE0-D3(BJ)": 2.21, "r²SCAN-D4": 2.13, "B2GP-PLYP-D3(BJ)": 2.27, "CCSD(T)": 2.07}, {"member": "e⁻ + MoHCl3 → MoCl3 + H⁻", "ωB97M-V": 1.59, "PBE0-D3(BJ)": 1.73, "r²SCAN-D4": 1.82, "B2GP-PLYP-D3(BJ)": 1.87, "CCSD(T)": 1.68}, {"member": "e⁻ + WHCl3 → WCl3 + H⁻", "ωB97M-V": 2.06, "PBE0-D3(BJ)": 2.14, "r²SCAN-D4": 2.19, "B2GP-PLYP-D3(BJ)": 2.29, "CCSD(T)": 2.08}, {"member": "e⁻ + RuHCl3 → RuCl3 + H⁻", "note": "The methods disagree on the spin of RuHCl3: the triplet is lower in PBE0-D3(BJ) and r²SCAN-D4, by up to 0.04 eV. The relaxed RuHCl3 is taken as the singlet in every method.", "ωB97M-V": 1.57, "PBE0-D3(BJ)": 1.63, "r²SCAN-D4": 1.63, "B2GP-PLYP-D3(BJ)": 1.91, "CCSD(T)": 1.66}, {"member": "e⁻ + IrHCl3 → IrCl3 + H⁻", "ωB97M-V": 1.85, "PBE0-D3(BJ)": 2.01, "r²SCAN-D4": 1.99, "B2GP-PLYP-D3(BJ)": 2.13, "CCSD(T)": 1.93}, {"member": "e⁻ + CHCl3 → CCl3 + H⁻", "ωB97M-V": 3.18, "PBE0-D3(BJ)": 3.15, "r²SCAN-D4": 3.0, "B2GP-PLYP-D3(BJ)": 3.34, "CCSD(T)": 3.25}, {"member": "e⁻ + SiHCl3 → SiCl3 + H⁻", "ωB97M-V": 3.16, "PBE0-D3(BJ)": 3.1, "r²SCAN-D4": 3.0, "B2GP-PLYP-D3(BJ)": 3.3, "CCSD(T)": 3.22}, {"member": "e⁻ + SnHCl3 → SnCl3 + H⁻", "ωB97M-V": 2.18, "PBE0-D3(BJ)": 2.21, "r²SCAN-D4": 2.1, "B2GP-PLYP-D3(BJ)": 2.33, "CCSD(T)": 2.27}], "agreement": {"margin": 0.05, "all methods": {"on_each_member's_sign": {"agree": 11, "disagree": 0}, "on_each_pair's_order": {"agree": 46, "disagree": 3, "too_close_to_tell": 6}}, "PBE0-D3(BJ) against ωB97M-V": {"on_each_member's_sign": {"agree": 11, "disagree": 0}, "on_each_pair's_order": {"agree": 49, "disagree": 0, "too_close_to_tell": 6}, "mean_difference": 0.0736, "mean_absolute_difference_as_percent_of_the_mean_size": 4.2, "mean_absolute_difference_in_changes_between_members_as_percent_of_their_mean_size": 13.6}, "r²SCAN-D4 against ωB97M-V": {"on_each_member's_sign": {"agree": 11, "disagree": 0}, "on_each_pair's_order": {"agree": 46, "disagree": 1, "too_close_to_tell": 8}, "mean_difference": 0.0518, "mean_absolute_difference_as_percent_of_the_mean_size": 6.3, "mean_absolute_difference_in_changes_between_members_as_percent_of_their_mean_size": 26.8}, "B2GP-PLYP-D3(BJ) against ωB97M-V": {"on_each_member's_sign": {"agree": 11, "disagree": 0}, "on_each_pair's_order": {"agree": 50, "disagree": 0, "too_close_to_tell": 5}, "mean_difference": 0.235, "mean_absolute_difference_as_percent_of_the_mean_size": 11.0, "mean_absolute_difference_in_changes_between_members_as_percent_of_their_mean_size": 13.8}, "CCSD(T) against ωB97M-V": {"on_each_member's_sign": {"agree": 11, "disagree": 0}, "on_each_pair's_order": {"agree": 51, "disagree": 0, "too_close_to_tell": 4}, "mean_difference": 0.0827, "mean_absolute_difference_as_percent_of_the_mean_size": 3.9, "mean_absolute_difference_in_changes_between_members_as_percent_of_their_mean_size": 9.6}}}, {"quantity": "the threshold at 0 K of dissociative ionisation, in eV", "methods_and_checks": ["A threshold is the least energy that an electron has to bring for the parts at rest, with no barrier or resonance calculated, and a negative one means that the step gives out energy. Single points in PySCF, in a triple-zeta basis with diffuse functions (quadruple zeta for CCSD(T)), on ωB97X-D3(BJ) structures, with a shared spin–orbit shift and, unless the value is vertical, zero-point energy. A member may never have been made. Each ion has the lowest form that any start reached. Other isomers weren't searched for, and may lie lower. The check that follows covers only the members that are marked as within it. On 16 measured thresholds of dissociative ionisation (of halomethanes, three hydrides and three carbonyls), ωB97M-V is off by a mean of 0.25 eV (2.1%), which passes the limit of 3% that was set beforehand, as do its trends."], "members": [{"member": "e⁻ + TiHCl3 → TiCl3⁺ + H + 2 e⁻", "ωB97M-V": 11.19, "PBE0-D3(BJ)": 10.97, "r²SCAN-D4": 10.93, "B2GP-PLYP-D3(BJ)": 10.92, "CCSD(T)": 11.11}, {"member": "e⁻ + ZrHCl3 → ZrCl3⁺ + H + 2 e⁻", "ωB97M-V": 10.8, "PBE0-D3(BJ)": 10.61, "r²SCAN-D4": 10.62, "B2GP-PLYP-D3(BJ)": 10.68, "CCSD(T)": 10.81}, {"member": "e⁻ + HfHCl3 → HfCl3⁺ + H + 2 e⁻", "ωB97M-V": 11.06, "PBE0-D3(BJ)": 10.88, "r²SCAN-D4": 10.94, "B2GP-PLYP-D3(BJ)": 10.94, "CCSD(T)": 11.05}, {"member": "e⁻ + TaHCl3 → TaCl3⁺ + H + 2 e⁻", "ωB97M-V": 10.48, "PBE0-D3(BJ)": 10.31, "r²SCAN-D4": 10.29, "B2GP-PLYP-D3(BJ)": 10.28, "CCSD(T)": 10.38}, {"member": "e⁻ + MoHCl3 → MoCl3⁺ + H + 2 e⁻", "ωB97M-V": 11.46, "PBE0-D3(BJ)": 11.29, "r²SCAN-D4": 11.27, "B2GP-PLYP-D3(BJ)": 11.24, "CCSD(T)": 11.38}, {"member": "e⁻ + WHCl3 → WCl3⁺ + H + 2 e⁻", "note": "The singlet of WCl3⁺ lies too close to its triplet to be sure of its spin.", "ωB97M-V": 11.13, "PBE0-D3(BJ)": 10.95, "r²SCAN-D4": 10.94, "B2GP-PLYP-D3(BJ)": 10.93, "CCSD(T)": 11.05}, {"member": "e⁻ + RuHCl3 → RuCl3⁺ + H + 2 e⁻", "note": "The methods disagree on the spin of RuHCl3: the triplet is lower in PBE0-D3(BJ) and r²SCAN-D4, by up to 0.04 eV. The relaxed RuHCl3 is taken as the singlet in every method.", "ωB97M-V": 12.03, "PBE0-D3(BJ)": 11.7, "r²SCAN-D4": 11.56, "B2GP-PLYP-D3(BJ)": 11.71, "CCSD(T)": 11.9}, {"member": "e⁻ + IrHCl3 → IrCl3⁺ + H + 2 e⁻", "note": "The quartet of IrCl3⁺ lies too close to its doublet to be sure of its spin.", "ωB97M-V": 12.19, "PBE0-D3(BJ)": 11.97, "r²SCAN-D4": 11.86, "B2GP-PLYP-D3(BJ)": 11.9, "CCSD(T)": 12.08}, {"member": "e⁻ + SiHCl3 → SiCl3⁺ + H + 2 e⁻", "ωB97M-V": 11.68, "PBE0-D3(BJ)": 11.64, "r²SCAN-D4": 11.65, "B2GP-PLYP-D3(BJ)": 11.64, "CCSD(T)": 11.77}, {"member": "e⁻ + SnHCl3 → SnCl3⁺ + H + 2 e⁻", "ωB97M-V": 11.61, "PBE0-D3(BJ)": 11.49, "r²SCAN-D4": 11.56, "B2GP-PLYP-D3(BJ)": 11.52, "CCSD(T)": 11.64}], "agreement": {"margin": 0.05, "all methods": {"on_each_member's_sign": {"agree": 10, "disagree": 0}, "on_each_pair's_order": {"agree": 40, "disagree": 1, "too_close_to_tell": 4}}, "PBE0-D3(BJ) against ωB97M-V": {"on_each_member's_sign": {"agree": 10, "disagree": 0}, "on_each_pair's_order": {"agree": 44, "disagree": 0, "too_close_to_tell": 1}, "mean_difference": -0.182, "mean_absolute_difference_as_percent_of_the_mean_size": 1.6, "mean_absolute_difference_in_changes_between_members_as_percent_of_their_mean_size": 12.6}, "r²SCAN-D4 against ωB97M-V": {"on_each_member's_sign": {"agree": 10, "disagree": 0}, "on_each_pair's_order": {"agree": 40, "disagree": 1, "too_close_to_tell": 4}, "mean_difference": -0.201, "mean_absolute_difference_as_percent_of_the_mean_size": 1.8, "mean_absolute_difference_in_changes_between_members_as_percent_of_their_mean_size": 23.1}, "B2GP-PLYP-D3(BJ) against ωB97M-V": {"on_each_member's_sign": {"agree": 10, "disagree": 0}, "on_each_pair's_order": {"agree": 42, "disagree": 0, "too_close_to_tell": 3}, "mean_difference": -0.187, "mean_absolute_difference_as_percent_of_the_mean_size": 1.6, "mean_absolute_difference_in_changes_between_members_as_percent_of_their_mean_size": 17.3}, "CCSD(T) against ωB97M-V": {"on_each_member's_sign": {"agree": 10, "disagree": 0}, "on_each_pair's_order": {"agree": 44, "disagree": 0, "too_close_to_tell": 1}, "mean_difference": -0.046, "mean_absolute_difference_as_percent_of_the_mean_size": 0.6, "mean_absolute_difference_in_changes_between_members_as_percent_of_their_mean_size": 12.9}}}, {"quantity": "the threshold at 0 K of dissociative attachment, with the electron on what remains, in eV", "methods_and_checks": ["A threshold is the least energy that an electron has to bring for the parts at rest, with no barrier or resonance calculated, and a negative one means that the step gives out energy. Single points in PySCF, in a triple-zeta basis with diffuse functions (quadruple zeta for CCSD(T)), on ωB97X-D3(BJ) structures, with a shared spin–orbit shift and, unless the value is vertical, zero-point energy. A member may never have been made. Each ion has the lowest form that any start reached. Other isomers weren't searched for, and may lie lower. Thresholds of attachment aren't checked against measurements."], "members": [{"member": "e⁻ + TiHCl3 → TiCl3⁻ + H", "note": "ωB97M-V is 0.46 eV from CCSD(T) for this value, so the main value is unsure. CCSD(T) is unsure, since its triples move it by 0.69 eV for this value.", "ωB97M-V": -0.16, "PBE0-D3(BJ)": -0.04, "r²SCAN-D4": 0.43, "B2GP-PLYP-D3(BJ)": 0.16, "CCSD(T)": 0.3}, {"member": "e⁻ + ZrHCl3 → ZrCl3⁻ + H", "note": "The methods disagree on the spin of ZrCl3⁻: the triplet is lower in PBE0-D3(BJ), by up to 0.02 eV. The relaxed ZrCl3⁻ is taken as the singlet in every method. In the reference determinant of B2GP-PLYP-D3(BJ), ZrCl3⁻ is a mixture of spins (⟨S²⟩ is 0.62, against 0.00 for a pure singlet), which makes B2GP-PLYP-D3(BJ) less sure.", "ωB97M-V": 1.49, "PBE0-D3(BJ)": 1.51, "r²SCAN-D4": 1.57, "B2GP-PLYP-D3(BJ)": 1.56, "CCSD(T)": 1.48}, {"member": "e⁻ + HfHCl3 → HfCl3⁻ + H", "ωB97M-V": 1.94, "PBE0-D3(BJ)": 1.93, "r²SCAN-D4": 2.06, "B2GP-PLYP-D3(BJ)": 1.86, "CCSD(T)": 1.81}, {"member": "e⁻ + TaHCl3 → TaCl3⁻ + H", "note": "The doublet of TaCl3⁻ lies too close to its quartet to be sure of its spin.", "ωB97M-V": 1.52, "PBE0-D3(BJ)": 1.38, "r²SCAN-D4": 1.52, "B2GP-PLYP-D3(BJ)": 1.54, "CCSD(T)": 1.49}, {"member": "e⁻ + MoHCl3 → MoCl3⁻ + H", "ωB97M-V": -0.16, "PBE0-D3(BJ)": -0.08, "r²SCAN-D4": 0.19, "B2GP-PLYP-D3(BJ)": -0.02, "CCSD(T)": -0.08}, {"member": "e⁻ + WHCl3 → WCl3⁻ + H", "ωB97M-V": 0.98, "PBE0-D3(BJ)": 0.94, "r²SCAN-D4": 1.14, "B2GP-PLYP-D3(BJ)": 1.06, "CCSD(T)": 0.94}, {"member": "e⁻ + RuHCl3 → RuCl3⁻ + H", "note": "The methods disagree on the spin of RuHCl3: the triplet is lower in PBE0-D3(BJ) and r²SCAN-D4, by up to 0.04 eV. The relaxed RuHCl3 is taken as the singlet in every method. CCSD(T) is unsure, since its triples move it by 0.63 eV for this value.", "ωB97M-V": -1.54, "PBE0-D3(BJ)": -1.37, "r²SCAN-D4": -1.07, "B2GP-PLYP-D3(BJ)": -1.24, "CCSD(T)": -1.44}, {"member": "e⁻ + IrHCl3 → IrCl3⁻ + H", "note": "The quartet of IrCl3⁻ lies too close to its doublet to be sure of its spin.", "ωB97M-V": -0.95, "PBE0-D3(BJ)": -0.68, "r²SCAN-D4": -0.44, "B2GP-PLYP-D3(BJ)": -0.72, "CCSD(T)": -0.81}, {"member": "e⁻ + SiHCl3 → SiCl3⁻ + H", "ωB97M-V": 0.9, "PBE0-D3(BJ)": 0.89, "r²SCAN-D4": 0.99, "B2GP-PLYP-D3(BJ)": 0.96, "CCSD(T)": 1.02}, {"member": "e⁻ + SnHCl3 → SnCl3⁻ + H", "ωB97M-V": -1.15, "PBE0-D3(BJ)": -1.2, "r²SCAN-D4": -1.2, "B2GP-PLYP-D3(BJ)": -1.29, "CCSD(T)": -1.14}], "agreement": {"margin": 0.05, "all methods": {"on_each_member's_sign": {"agree": 8, "disagree": 2}, "on_each_pair's_order": {"agree": 41, "disagree": 2, "too_close_to_tell": 2}}, "PBE0-D3(BJ) against ωB97M-V": {"on_each_member's_sign": {"agree": 9, "disagree": 0, "too_close_to_tell": 1}, "on_each_pair's_order": {"agree": 42, "disagree": 0, "too_close_to_tell": 3}, "mean_difference": 0.041, "mean_absolute_difference_as_percent_of_the_mean_size": 8.4, "mean_absolute_difference_in_changes_between_members_as_percent_of_their_mean_size": 9.5}, "r²SCAN-D4 against ωB97M-V": {"on_each_member's_sign": {"agree": 8, "disagree": 2}, "on_each_pair's_order": {"agree": 42, "disagree": 1, "too_close_to_tell": 2}, "mean_difference": 0.232, "mean_absolute_difference_as_percent_of_the_mean_size": 22.4, "mean_absolute_difference_in_changes_between_members_as_percent_of_their_mean_size": 18.1}, "B2GP-PLYP-D3(BJ) against ωB97M-V": {"on_each_member's_sign": {"agree": 8, "disagree": 1, "too_close_to_tell": 1}, "on_each_pair's_order": {"agree": 42, "disagree": 0, "too_close_to_tell": 3}, "mean_difference": 0.1, "mean_absolute_difference_as_percent_of_the_mean_size": 13.3, "mean_absolute_difference_in_changes_between_members_as_percent_of_their_mean_size": 12.1}, "CCSD(T) against ωB97M-V": {"on_each_member's_sign": {"agree": 9, "disagree": 1}, "on_each_pair's_order": {"agree": 42, "disagree": 1, "too_close_to_tell": 2}, "mean_difference": 0.07, "mean_absolute_difference_as_percent_of_the_mean_size": 10.4, "mean_absolute_difference_in_changes_between_members_as_percent_of_their_mean_size": 11.6}}}]}